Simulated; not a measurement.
{"formula": "LaMo3(BO3)4", "space_group": "R32", "property": "electric field gradients and quadrupole couplings", "method": {"name": "r²SCAN+U (U = 2.7 eV on Mo)", "program": "dft", "known_error": "In our tests on 74 crystals, none a known magnet or with a U, 83 quadrupole couplings lay typically 10% from the measured ones, but small ones can be far off, and in four salts with nearly degenerate d orbitals Fe's Mössbauer splittings were mostly 1.6 to 3 times too large."}, "notes": ["The gradients are for atoms at rest. Vzz is the tensor's principal value of largest size. A coupling is the size of eQVzz/h, for the isotope's tabulated quadrupole moment Q (Stone, IAEA, INDC(NDS)-0833, 2021). A site's number counts its element's sites in the structure's order.", "The gradients are those of the magnetic state, whose order, uneven filling of the orbitals or slight distortion can give a site a gradient or an asymmetry that the structure's symmetry forbids. Where it makes a site's atoms differ, the largest is given. An NQR line leaves out the hyperfine field of that order, which would split it.", "The remaining notes are on the crystal's structure and ground state.", "The gap in r²SCAN+U may be too narrow, but a U on Mo or W can also open a gap in a crystal that is really a metal.", "r²SCAN+U can choose the wrong magnetic order, or give one to a crystal that really has none."], "caution": "Some of these results are doubtful; see the notes after them.", "values": {"sites": {"La": {"Vzz_1e21_V_per_m2": -6.02, "asymmetry": 0.0, "isotope": "139La", "quadrupole_coupling_size_MHz": 30.0, "highest_NQR_line_MHz": 6.43}, "Mo": {"Vzz_1e21_V_per_m2": -1.96, "asymmetry": 0.44, "isotope": "95Mo", "quadrupole_coupling_size_MHz": 1.04, "highest_NQR_line_MHz": 0.302}, "B1": {"Vzz_1e21_V_per_m2": 2.81, "asymmetry": 0.0, "Vzz_axis": "along c", "isotope": "11B", "quadrupole_coupling_size_MHz": 2.75, "highest_NQR_line_MHz": 1.38}, "B2": {"Vzz_1e21_V_per_m2": 2.74, "asymmetry": 0.14, "Vzz_axis": "at 88° to its shortest bond (to O)", "isotope": "11B", "quadrupole_coupling_size_MHz": 2.69, "highest_NQR_line_MHz": 1.35}, "O1": {"Vzz_1e21_V_per_m2": -6.29, "asymmetry": 0.74, "isotope": "17O", "quadrupole_coupling_size_MHz": 3.89, "highest_NQR_line_MHz": 1.08}, "O2": {"Vzz_1e21_V_per_m2": -8.43, "asymmetry": 0.5, "isotope": "17O", "quadrupole_coupling_size_MHz": 5.22, "highest_NQR_line_MHz": 1.5}, "O3": {"Vzz_1e21_V_per_m2": -6.26, "asymmetry": 0.92, "isotope": "17O", "quadrupole_coupling_size_MHz": 3.88, "highest_NQR_line_MHz": 1.04}}}, "structure": {"cell": {"a": 9.876, "c": 8.031}, "sites": [["La", "3a", 0, 0, 0], ["Mo", "9d", 0.5529, 0, 0], ["B", "3b", 0, 0, 0.5], ["B", "9e", 0.4443, 0, 0.5], ["O", "9e", 0.5847, 0, 0.5], ["O", "9e", 0.8608, 0, 0.5], ["O", "18f", 0.0231, 0.2149, 0.1783]], "relaxed_in": "r²SCAN+U (U = 2.7 eV on Mo)", "starting_structure": "a calculated one from the Alexandria database"}, "ground_state": {"method": "r²SCAN+U", "program": "dft", "energy_above_hull_meV_per_atom": 27, "magnetic_order": "antiferromagnetic"}, "notes_on_the_results": {"notes": ["By Löwdin's projections, B1's p orbital along the axis of Vzz holds 0.51 electrons, and the two across it 0.63 each on average; B2's p orbital along the axis of Vzz holds 0.51 electrons, and the two across it 0.64 each on average. These counts move charge from anions to cations, so they compare only between sites with like neighbours, and to about 0.03 electron. In our tests an imbalance of under 0.2 electron followed the gradient poorly.", "Where the asymmetry is near 1, Vzz's sign and axis say little.", "The remaining notes are on the crystal's structure and ground state.", "A U works against bonds between atoms of Mo or W, and favours moments in their place: in our tests with r²SCAN, it removed the pairs of MoO₂'s measured structure, and took the real La₂Mo₂O₇ from 9 to 67 meV per atom above the hull. Here such atoms have moments and lie near enough to bond, so those moments, the structure and any gap may be false, and the crystal may seem more stable than it is."]}, "run_times": {"this_property": ["r²SCAN+U single point with electric field gradients (40 atoms, 108 k-points, spin-polarised): 55 s on 16 vCPUs (AMD EPYC).", "r²SCAN+U single point (40 atoms, 108 k-points, spin-polarised): 96 s on 16 vCPUs (AMD EPYC).", "Together these used 40 vCPU-minutes."]}}